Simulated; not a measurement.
{"formula": "MoSeS", "space_group": "R3m", "property": "point defect", "of": {"defect": "Nb on Mo's site"}, "method": {"name": "HSE06 supercell at one k-point, with the atoms held where r²SCAN+rVV10 left them after a search in PBEsol, and corrected for its size", "program": "VASP 6.6.1, with our DFT code for the band gap and the permittivities, and pydefect 0.10.1 for the correction", "known_error": "Only two deep acceptors' levels were checked, which were 0.06 and 0.13 eV deeper than measured."}, "notes": ["Charges from +1 to −1 were calculated, in a supercell of 48 atoms whose images lie 9.8 Å apart. There, at one mean-value k-point, away from Γ, VASP relaxed eight defect structures with PBEsol, and then, with r²SCAN+rVV10, the best at each charge that the defect held. A relaxation stops, often at its first step in the second functional, once it is predicted to gain under 4 meV more in the first or 8 meV in the second, and that gain is counted. One that runs out of steps may have up to 50 meV left. The size correction (after Kumagai and Oba) uses a static permittivity of 6.6 to 16.0 by axis.", "Where Nb has a partly filled d or f shell, its levels are less sure, since its structures and spins are r²SCAN's, and a hybrid too can misplace such a shell.", "Only the nearest neighbours are listed, so longer bonds may be left out.", "A shallow level's depth isn't the hybrid's own, since the model takes its mass and permittivity from the study in r²SCAN."], "caution": "The crystal's structure or ground state is in some doubt; see the notes after the results.", "structure": {"cell": {"a": 3.24, "c": 19.014}, "sites": [["Mo", "3a", 0, 0, 0], ["Se", "3a", 0, 0, 0.4223], ["S", "3a", 0, 0, 0.2534]], "relaxed_in": "r²SCAN+rVV10", "starting_structure": "a calculated one from the Open Quantum Materials Database"}, "values": {"host_band_gap_eV": 1.37, "stable_charges": [0, -1], "transition_levels": [{"charges": "0/-1", "above_valence_band_eV": 0.08, "below_conduction_band_eV": 1.29, "kind": "shallow acceptor"}]}, "ground_state": {"method": "r²SCAN+rVV10", "program": "our DFT code", "energy_above_hull_meV_per_atom": 7, "magnetic_order": "none"}, "notes_on_the_results": {"notes": ["VASP then ran HSE06 on two of the defect's structures and on the perfect cell, with the atoms held. Those are the states that were stable in r²SCAN or might become so, and the hybrid hasn't tested any other charge. The valence-band top is the perfect cell's highest level, moved by r²SCAN's step from its k-point to the true top, and the gap of 1.4 eV is HSE06's by our DFT code.", "As the Fermi level rises through the gap, the defect's charge goes from 0 to −1. (0/−1) is shallow: no deeper state of its hole was found, and a hydrogen-like model with a calculated band mass of 0.82 free-electron masses binds it by roughly 0.078 eV. No positive state was found to be stable in the gap.", "Counting from the valence-band top, the study from r²SCAN+rVV10's energies, in the same gap, has (0/−1) shallow, about 0.078 eV from the valence-band top by a hydrogen-like model.", "At a charge of −1, it has 3 S at 2.46 Å and 3 Se at 2.58 Å, where Mo had 3 S at 2.41 Å and 3 Se at 2.52 Å.", "The remaining notes are on the crystal's structure and ground state.", "At its size, the gap in r²SCAN+rVV10 is typically 20 to 40% too narrow, by our tests, and can be under half the real one."]}, "run_times": {"this_property": ["Our DFT code, r²SCAN single point, 2 runs (3 atoms): 4 s (196 k-points) and 4 s (722 k-points) on 4 vCPUs (AMD EPYC).", "Our DFT code, r²SCAN single point with band energies, 3 runs (3 atoms): from 3 s (196 k-points, bands at 37 k-points) to 7 s (432 k-points, bands at 4 k-points) on 4 vCPUs (AMD EPYC), summing to 15 s.", "Our DFT code, HSE06 single point with band energies (3 atoms, 432 k-points, bands at 3 k-points): 31 s on 16 vCPUs (AMD EPYC).", "Our DFT code, r²SCAN DFPT Γ-point phonons, permittivity and Born charges with their ground state (3 atoms, 338 k-points, further k-points of its own for the field's response): 37 s on 4 vCPUs (AMD EPYC).", "pydefect, finite-size charge corrections, 9 runs: 2 to 3 s each on 4 vCPUs (AMD EPYC), summing to 22 s.", "Its runs, timed or not, include those on the perfect crystal, and the semilocal search for the defect's structures."]}}